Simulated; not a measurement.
{"formula": "NbSb", "space_group": "P2_13", "property": "optical response and colour of a metal", "method": {"name": "r²SCAN", "program": "dft", "known_error": "In our tests on 21 metals, its reflectance near 633 nm missed the measured one by 4 percentage points in the median, but by 19 to 28 in copper, TiN and AuAl₂, and in an earlier test by 38 in VN."}, "notes": ["The spectrum is that of independent particles, without local fields or spin–orbit coupling. The free electrons' damping isn't calculated, but taken as 0.1 eV. The transitions between bands are smeared by 0.1 eV, and their lifetimes, which would smooth peaks and dips, are left out.", "A reflectance is a flat surface's at normal incidence, and the colour is that of its mirror reflection in daylight. They and ε are means over polarisations. The film is free-standing and has that mean ε, and the sunlight is AM1.5G. The sphere is far smaller than the wavelength, and a value for a range is a mean over photon energy. The dip is the lowest clear local minimum from 390 to 750 nm, and its place is only rough.", "The lowest plasmon is taken as the first energy at which ε₁ rises through zero with an ε₂ under 2, or under 5 if that zero is sharp. The strongest peak of energy loss can lie far higher. Over 8 eV ε₁ often grazes zero, so the plasmon can be many eV wide, and another zero could have counted. Its energy hasn't been tested against measurement."], "structure": {"cell": {"a": 5.438}, "sites": [["Nb", "4a", 0.1113, 0.1113, 0.1113], ["Sb", "4a", 0.4056, 0.4056, 0.4056]], "relaxed_in": "r²SCAN", "starting_structure": "a calculated one from the Alexandria database"}, "values": {"unscreened_plasma_energy_of_free_electrons_eV": 3.26, "lowest_plasmon_eV": 18.89, "interband_onset_eV": null, "reflectance_percent": {"450 nm": 44, "550 nm": 49, "633 nm": 50, "650 nm": 50}, "permittivity_at_633_nm": {"ε1": 7.7, "ε2": 21}, "dip_in_reflectance": {"wavelength_nm": 420, "reflectance_percent": 43}, "interband_ε2": {"0.5 eV": 83, "0.75 eV": 40, "1 eV": 22, "1.25 eV": 14, "1.5 eV": 16, "2 eV": 20, "3 eV": 14, "5 eV": 15}, "colour_CIELAB": {"L*": 75, "a*": 0, "b*": 5, "C*": 5}, "sunlight_absorbed_by_an_opaque_piece_percent": 48, "daylight_through_a_10_nm_film_percent": 24, "absorption_of_a_small_sphere_in_water_um2_per_um3": {"400 to 700 nm": 12, "700 to 1350 nm": 6.3}, "mean_interband_ε2_from_800_to_2500_nm": 30}, "ground_state": {"method": "r²SCAN", "program": "dft", "energy_above_hull_meV_per_atom": 120, "magnetic_order": "none"}, "notes_on_the_results": {"notes": ["The mean ε₁ first rises through zero at 1.23 eV, but with an ε₂ of 15 that is too damped to count as a plasmon. The lowest zero that is sharp, or has little loss, is the plasmon at 18.89 eV.", "Up to 8 eV, the mean ε₂ of the transitions between bands has local peaks of 21 at 1.9 eV, 20 at 3.8 eV and 20 at 5.2 eV. It is already over 1 at 0.3 eV, the lowest energy that is looked at, so no onset is given. A clear window, in which it stays under 1 just above the plasmon, is looked for only where the plasmon lies under 5 eV.", "Between 0.5 and 5 eV, a small sphere of it in water absorbs with its most prominent peak at 4.48 eV, where its cross-section for each volume is 32 μm² per μm³ and ε is 1.6 + 13i. The sphere's plasmon needs ε₁ near −3.5 and a small ε₂.", "The remaining notes are on the crystal's structure and ground state.", "Another structure of this formula, one from Alexandria in space group Cmcm, lies 51 meV per atom below the crystal."]}, "run_times": {"this_property": ["r²SCAN single point with independent-particle optics (8 atoms, 432 k-points, 125 bands, k·p interpolation between the k-points): 33 s on 4 vCPUs (AMD EPYC)."]}}